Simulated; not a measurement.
{"formula": "Li3NbO4", "space_group": "C2/m", "property": "elastic stiffness", "method": {"name": "r²SCAN, from the stresses under strains of about 1% with the atoms relaxed, at 0 K", "program": "dft", "known_error": "In our tests of r²SCAN on semiconductors and insulators without moments, the bulk modulus was typically 6% from the measured one (167 crystals), and the shear modulus 4%, mostly too high (57)."}, "notes": ["The constants are the independent ones, in Voigt's notation, with x along a and y in the plane of a and b.", "The first three moduli are a polycrystal's, as Hill's means of Reuss's and Voigt's bounds, and they give the sound speeds and the Debye temperature. The hydrostatic bulk modulus is a single crystal's, in the limit of zero pressure. The minimum conductivity is Cahill's estimate of what vibrations alone would carry in the same solid fully disordered, at high temperature, and isn't the crystal's.", "An elastically stable crystal can still have unstable vibrations.", "The remaining notes are on the crystal's structure and ground state.", "The gap in r²SCAN is typically 20 to 30% too narrow, by our tests."], "caution": "Some of these results are doubtful; see the notes after them.", "structure": {"cell": {"a": 9.81, "b": 3.047, "c": 5.094, "beta": 102.53}, "sites": [["Li", "2a", 0, 0, 0], ["Li", "4i", 0.2489, 0, 0.7881], ["Nb", "2d", 0, 0.5, 0.5], ["O", "4i", 0.1124, 0, 0.3901], ["O", "4i", 0.3801, 0, 0.145]], "relaxed_in": "r²SCAN", "starting_structure": "a calculated one from the Open Quantum Materials Database"}, "values": {"bulk_modulus_GPa": 101, "shear_modulus_GPa": 42.8, "young_modulus_GPa": 112, "poisson_ratio": 0.31, "elastically_stable": true, "elastic_constants_GPa": {"C11": 163, "C12": 14.9, "C13": 53.1, "C22": 339, "C23": 55.0, "C33": 220, "C44": 84.5, "C55": 68.4, "C66": 19.4, "C15": 26.5, "C25": 22.5, "C35": 5.5, "C46": 37.2}, "density_g_per_cm3": 3.97, "hydrostatic_bulk_modulus_GPa": 93.5, "bulk_modulus_bounds_GPa": [93.5, 108], "shear_modulus_bounds_GPa": [11.2, 74.4], "universal_anisotropy_index": 28, "bulk_over_shear_modulus": 2.35, "young_moduli_along_x_y_z_GPa": [141, 319, 194], "linear_compressibilities_along_x_y_z_per_TPa": [5.54, 2.48, 2.67], "longitudinal_sound_speed_km_per_s": 6.3, "transverse_sound_speed_km_per_s": 3.28, "mean_sound_speed_km_per_s": 3.67, "debye_temperature_K": 520, "minimum_lattice_thermal_conductivity_W_per_m_K": 1.6}, "ground_state": {"method": "r²SCAN", "program": "dft", "energy_above_hull_meV_per_atom": 62, "magnetic_order": "none"}, "notes_on_the_results": {"notes": ["The crystal is so anisotropic that its polycrystal's shear modulus, and what follows from that, is only a rough guide.", "The remaining notes are on the crystal's structure and ground state.", "The crystal lies 62 meV per atom above another structure of this formula, a measured one (COD 2009724) in space group I-43m."]}, "run_times": {"this_property": ["r²SCAN relaxation in a fixed cell for the elastic constants, 5 runs (8 atoms, 240 k-points): from 10 s (1 step) to 21 s (5 steps) on 4 vCPUs (AMD EPYC), summing to 90 s.", "r²SCAN relaxation in a fixed cell for the elastic constants, 4 runs (8 atoms, 240 k-points): from 7 s (4 steps) to 10 s (5 steps) on 16 vCPUs (AMD EPYC), summing to 35 s.", "Together these used 15 vCPU-minutes."]}}